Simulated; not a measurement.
{"formula": "Ca3Pd2Ge7", "space_group": "Cmmm", "property": "relaxed structure and formation energy", "method": {"name": "r²SCAN", "program": "dft", "known_error": "On alloys and other crystals with few anions or none in our tests, it missed measured formation enthalpies by 0.05 eV per atom and volumes by 1.5% on average. Its competing phases and elements may have used any of our builds. Put on one zero, their energies agreed within 0.13 meV per atom in nine of ten, but about one magnetic run in fifty ended in another state."}, "notes": ["A learned potential took the relaxation's first steps, and DFT finished it. No distortion of lower symmetry was looked for, except any that an order of spins or orbitals brings, so the crystal may be unstable against one.", "The hull is built from a list of measured and predicted phases of these elements, in the same method. Most of those were relaxed by a learned potential and then loosely by DFT, which in a few left the potential's cell as it was.", "In our tests the cohesive energies of 22 transition metals missed by 0.4 eV per atom on average, and a compound carries its elements' errors in proportion.", "The states at the Fermi level are averaged over about 0.1 eV.", "A label such as Ca1 counts that element's sites, in the structure's order.", "The formation energy is relative to fcc Ca, fcc Pd (ferromagnetic in r²SCAN, unlike the real metal; the moments lower that metal by about 10 meV per Pd atom) and diamond Ge.", "Our list of phases has no other structure of this formula, so none was compared."], "structure": {"cell": {"a": 4.222, "b": 26.419, "c": 4.366}, "sites": [["Ca", "2a", 0, 0, 0], ["Ca", "4j", 0, 0.3188, 0.5], ["Pd", "4i", 0, 0.1311, 0], ["Ge", "2c", 0.5, 0, 0.5], ["Ge", "4i", 0, 0.2237, 0], ["Ge", "4i", 0, 0.4185, 0], ["Ge", "4j", 0, 0.0822, 0.5]], "relaxed_in": "r²SCAN", "before_relaxation": {"source": "a calculated one from the Alexandria database", "space_group": "Cmmm", "cell": {"a": 4.299, "b": 26.538, "c": 4.368}, "sites": [["Ca", "2a", 0, 0, 0], ["Ca", "4j", 0, 0.3186, 0.5], ["Pd", "4i", 0, 0.1316, 0], ["Ge", "2c", 0.5, 0, 0.5], ["Ge", "4i", 0, 0.2247, 0], ["Ge", "4i", 0, 0.4184, 0], ["Ge", "4j", 0, 0.0819, 0.5]]}}, "values": {"formation_energy_eV_per_atom": -0.485, "energy_above_hull_meV_per_atom": 113, "cohesive_energy_eV_per_atom": 3.95, "band_gap_eV": 0.0, "states_at_fermi_level_per_eV_per_atom": 0.43, "unenhanced_sommerfeld_coefficient_mJ_per_K2_per_mol_of_atoms": 1.02, "density_g_per_cm3": 5.74, "volume_Å3_per_atom": 20.29, "magnetic_order": "none", "dimensions_of_bonding": 3, "is_polar": false, "nearest_neighbours_Å": {"Pd–Ge": 2.45, "Ge–Ge": 2.53, "Ca–Ge": 3.02}, "neighbours": {"Ca1": "12 Ge (4 at 3.02, 4 at 3.04 and 4 at 3.08 Å)", "Ca2": "10 Ge at 3.24 to 3.42 Å and 4 Pd at 3.31 Å", "Pd": "5 Ge (1 at 2.45, 2 at 2.48 and 2 at 2.54 Å) and 4 Ca at 3.31 Å", "Ge1": "8 Ge (4 at 3.03 and 4 at 3.07 Å) and 4 Ca at 3.04 Å", "Ge2": "1 Pd at 2.45 Å, 2 Ge at 2.53 Å and 6 Ca (4 at 3.24 and 2 at 3.33 Å)", "Ge3": "2 Pd at 2.48 Å (116° apart), 4 Ca (2 at 3.02 and 2 at 3.42 Å) and 6 Ge (4 at 3.04 and 2 at 3.07 Å) [distorted cuboctahedron]", "Ge4": "2 Pd at 2.54 Å (119° apart), 6 Ge (2 at 3.03 and 4 at 3.04 Å) and 4 Ca (2 at 3.08 and 2 at 3.36 Å) [distorted cuboctahedron]"}, "lowest_mixture_of_other_formulas": [{"formula": "Ca2PdGe3", "space_group": "P6/mmm", "share_of_atoms": 0.667, "formation_energy_eV_per_atom": -0.746}, {"formula": "Ge", "share_of_atoms": 0.194}, {"formula": "CaPd2Ge2", "space_group": "I4/mmm", "share_of_atoms": 0.139, "formation_energy_eV_per_atom": -0.729, "structure_is_from": "the Materials Project"}], "energy_above_that_mixture_meV_per_atom": 113}, "notes_on_the_results": {"notes": ["No moments survive from a start with parallel spins."]}, "run_times": {"relaxation_and_ground_state": ["The learned potential PET-MAD, first guess at the structure, which DFT may not use (12 atoms): 10 s on 4 vCPUs (AMD EPYC).", "r²SCAN single point, 3 runs (12 atoms): from 16 s (160 k-points, light settings) to 32 s (160 k-points, spin-polarised, light settings) on 4 vCPUs, summing to 69 s.", "r²SCAN single point (12 atoms, 495 k-points): 13 s on 16 vCPUs (AMD EPYC).", "r²SCAN relaxation, 2 runs (12 atoms): 21 s (243 k-points, 6 steps) and 28 s (495 k-points, 5 steps) on 16 vCPUs (AMD EPYC).", "r²SCAN single point with band energies (12 atoms, 200 k-points, bands at 179 k-points): 14 s on 16 vCPUs (AMD EPYC).", "Together these used 26 vCPU-minutes."]}}